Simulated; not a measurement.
{"formula": "C10H10N2O4", "space_group": "P2_1/c", "property": "relaxed structure and formation energy", "method": {"name": "r²SCAN+rVV10", "program": "dft", "known_error": "On molecular and organic crystals with hydrogen in our tests, none with a Hubbard U, it put 14 formation energies 0.1 eV per atom below their measured enthalpies, and made volumes 5% too small, on average. Its competing phases and elements may have used any of our builds. Put on one zero, their energies agreed within 0.13 meV per atom in nine of ten, but about one magnetic run in fifty ended in another state."}, "notes": ["The hull is built from a list of measured and predicted phases of these elements, in the same method. Most of those were relaxed by a learned potential and then loosely by DFT, which in a few left the potential's cell as it was.", "The formation energy leaves out zero-point energy, which matters with so much hydrogen.", "The cohesive energy is relative to free atoms, and not to free molecules.", "An organic compound can lie far above the hull and still keep, since its bonds change only over high barriers.", "The groups are judged by their atoms' distances, and leave out bonds to metals.", "A label such as C1 counts that element's sites, in the structure's order.", "The formation energy is relative to graphite, H₂ molecules, O₂ molecules and N₂ molecules.", "In a crystal of molecules, the gap in r²SCAN+rVV10 was typically 35 to 45% narrower than by G₀W₀ in our tests."], "structure": {"cell": {"a": 10.344, "b": 4.352, "c": 12.341, "beta": 113.49}, "sites": [["C", "4e", 0.0604, 0.014, 0.4913], ["C", "4e", 0.0877, 0.6817, 0.902], ["C", "4e", 0.1687, 0.223, 0.5567], ["C", "4e", 0.256, 0.6895, 0.3251], ["C", "4e", 0.4079, 0.7379, 0.8535], ["H", "4e", 0.1874, 0.7471, 0.2344], ["H", "4e", 0.2388, 0.0497, 0.8425], ["H", "4e", 0.4214, 0.4973, 0.8357], ["H", "4e", 0.4445, 0.6224, 0.298], ["H", "4e", 0.474, 0.7121, 0.4456], ["O", "4e", 0.0056, 0.6255, 0.3431], ["O", "4e", 0.212, 0.6186, 0.9015], ["N", "4e", 0.2631, 0.1131, 0.102]], "relaxed_in": "r²SCAN+rVV10", "before_relaxation": {"source": "a measured one from the Crystallography Open Database", "space_group": "P2_1/c", "cell": {"a": 10.503, "b": 4.436, "c": 12.571, "beta": 111.16}, "sites": [["C", "4e", 0.0591, 0.0078, 0.4908], ["C", "4e", 0.0874, 0.6887, 0.9024], ["C", "4e", 0.1685, 0.2092, 0.5543], ["C", "4e", 0.2516, 0.6877, 0.3211], ["C", "4e", 0.3999, 0.7479, 0.8479], ["H", "4e", 0.189, 0.745, 0.242], ["H", "4e", 0.232, 0.029, 0.833], ["H", "4e", 0.415, 0.53, 0.837], ["H", "4e", 0.434, 0.632, 0.299], ["H", "4e", 0.457, 0.696, 0.424], ["O", "4e", 0.0079, 0.624, 0.3478], ["O", "4e", 0.2082, 0.6255, 0.8986], ["N", "4e", 0.26, 0.1385, 0.0989]]}}, "values": {"formation_energy_eV_per_atom": -0.243, "energy_above_hull_meV_per_atom": 317, "cohesive_energy_eV_per_atom": 4.91, "band_gap_eV": 2.28, "gap_is_direct": true, "least_direct_gap_eV": 2.28, "density_g_per_cm3": 1.45, "volume_Å3_per_atom": 9.8, "magnetic_order": "none", "covalent_groups_of_non_metals_per_formula_unit": {"C10H10N2O4": 1}, "dimensions_of_bonding": 0, "is_polar": false, "nearest_neighbours_Å": {"C–H": 1.09, "C–N": 1.16, "C–O": 1.21, "C–C": 1.36}, "neighbours": {"C1": "3 C (1 at 1.36, 1 at 1.42 and 1 at 1.51 Å)", "C2": "2 O at 1.21 and 1.32 Å (127° apart) and 1 C at 1.51 Å", "C3": "1 N at 1.16 Å and 1 C at 1.42 Å (N–C–C 173°)", "C4": "2 H at 1.09 Å (109° apart), 1 O at 1.46 Å and 1 C at 1.50 Å (O–C–C 107°)", "C5": "3 H at 1.09 Å and 1 C at 1.50 Å", "H1, H2, H3, H4 and H5": "1 C at 1.09 Å", "O1": "1 C at 1.21 Å", "O2": "2 C at 1.32 and 1.46 Å (116° apart)", "N": "1 C at 1.16 Å"}, "lowest_mixture_of_other_formulas": [{"formula": "(NH4)2CO3·H2O", "space_group": "Pnma", "share_of_atoms": 0.654, "formation_energy_eV_per_atom": -0.855, "structure_is_from": "OQMD"}, {"formula": "C", "share_of_atoms": 0.346}], "energy_above_that_mixture_meV_per_atom": 317}, "measured": ["Measured at 150 K: a = 10.503 Å, b = 4.436 Å, c = 12.571 Å and β = 111.16° (Acta Crystallographica E, 2004; COD 2203609). The relaxed volume is 6.7% smaller. In the measured cell, the relaxed fractional coordinates put every atom but H within 0.12 Å of its measured place, and every H within 0.28 Å. A measured place of H is often rough, above all where it was found with X-rays, which hardly see H and put it too near the atom that it is bonded to."], "notes_on_the_results": {"notes": ["DFT reaches this structure both by itself and after a learned potential has taken the relaxation's first steps. No distortion of lower symmetry was looked for, except any that an order of spins or orbitals brings, so the crystal may be unstable against one.", "Its volume ends 7% smaller than in the measured structure from which it began. The calculation leaves out thermal and zero-point expansion.", "The strongest bonds, judged by their lengths, form separate C₁₀H₁₀O₄N₂ groups, and the shortest contact between those is H–H at 2.22 Å. Between atoms other than H it is C–O at 3.05 Å.", "Another structure of this formula, a measured one (COD 2218458) in space group P2_12_12_1, made of separate C₅H₅O₂N molecules, lies 143 meV per atom below the crystal. That structure has a formation energy of −0.386 eV per atom and 9.4 Å³ per atom, and is listed with 52 atoms in its primitive cell. On its own mesh of k-points, that structure's gap is 3.9 eV in r²SCAN+rVV10.", "No moments survive from a start with parallel spins.", "The band gap is direct, at Γ."]}, "run_times": {"relaxation_and_ground_state": ["The learned potential PET-MAD, first guess at the structure, which DFT may not use (52 atoms): 33 s on 4 vCPUs (AMD EPYC).", "r²SCAN+rVV10 single point, 2 runs (52 atoms, 18 k-points, spin-polarised): 9 to 10 s each on 16 vCPUs (AMD EPYC).", "r²SCAN+rVV10 relaxation, 5 runs (52 atoms): from 9 s (18 k-points, 2 steps) to 23 s (18 k-points, 14 steps) on 16 vCPUs (AMD EPYC), summing to 80 s.", "r²SCAN+rVV10 single point with band energies, 2 runs (52 atoms, 18 k-points): 8 s (bands at 13 k-points) and 20 s (bands at 73 k-points) on 16 vCPUs (AMD EPYC).", "Together these used 36 vCPU-minutes."]}}